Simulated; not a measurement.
{"formula": "MoBr3Cl", "space_group": "C2/m", "property": "relaxed structure and formation energy", "method": {"name": "r²SCAN+U+rVV10 (U = 2.7 eV on Mo)", "program": "dft", "known_error": "On oxides and halides with a U in our tests, it missed measured formation enthalpies by 0.03 eV per atom and volumes by 2% on average. Its competing phases and elements may have used any of our builds. Put on one zero, their energies agreed within 0.13 meV per atom in nine of ten, but about one magnetic run in fifty ended in another state."}, "notes": ["A learned potential took the relaxation's first steps, and DFT finished it. No distortion of lower symmetry was looked for, except any that an order of spins or orbitals brings, so the crystal may be unstable against one.", "The hull is built from a list of measured and predicted phases of these elements, in the same method. Most of those were relaxed by a learned potential and then loosely by DFT, which in a few left the potential's cell as it was.", "The energies of the metals with a U, and of O₂, F₂ and Cl₂, each have a shift that is fitted to measured formation enthalpies.", "The states at the Fermi level are averaged over about 0.1 eV.", "A label such as Br1 counts that element's sites, in the structure's order.", "The formation energy is relative to Mo's fitted energy, solid Br₂ and Cl₂'s fitted energy.", "Our list of phases has no other structure of this formula, so none was compared.", "r²SCAN+U+rVV10 can choose the wrong magnetic order, or give one to a crystal that really has none."], "caution": "Some of these results are doubtful; see the notes after them.", "values": {"formation_energy_eV_per_atom": -0.724, "energy_above_hull_meV_per_atom": 103, "band_gap_eV": 0.0, "states_at_fermi_level_per_eV_per_atom": 0.35, "unenhanced_sommerfeld_coefficient_mJ_per_K2_per_mol_of_atoms": 0.83, "density_g_per_cm3": 4.41, "volume_Å3_per_atom": 27.94, "magnetic_order": "ferromagnetic", "kind_of_order_is_decided_in_this_method": true, "net_moment_μB_per_formula_unit": 2.0, "dimensions_of_bonding": 1, "is_polar": false, "nearest_neighbours_Å": {"Mo–Cl": 2.48, "Mo–Br": 2.5}, "neighbours": {"Mo": "2 Cl at 2.48 Å and 4 Br (2 at 2.50 and 2 at 2.62 Å) [MoCl₂Br₄ octahedron, angles 86 to 93°]", "Br1": "2 Mo at 2.62 Å (92° apart)", "Br2": "1 Mo at 2.50 Å", "Cl": "2 Mo at 2.48 Å (94° apart)"}, "shortest_distances_of_other_pairs_Å": {"Mo–Mo": 3.62}, "lowest_mixture_of_other_formulas": [{"formula": "MoBr3", "space_group": "R-3", "share_of_atoms": 0.533, "formation_energy_eV_per_atom": -0.895, "structure_is_by_analogy": true}, {"formula": "MoCl3", "space_group": "C2/m", "share_of_atoms": 0.267, "formation_energy_eV_per_atom": -1.308, "structure_is_from": "the Materials Project"}, {"formula": "Br2", "share_of_atoms": 0.2}], "energy_above_that_mixture_meV_per_atom": 103}, "structure": {"cell": {"a": 11.885, "b": 7.369, "c": 8.99, "beta": 134.79}, "sites": [["Mo", "4g", 0, 0.2544, 0], ["Br", "4i", 0.2132, 0, 0.1648], ["Br", "8j", 0.0518, 0.2509, 0.3224], ["Cl", "4i", 0.3016, 0, 0.8457]], "relaxed_in": "r²SCAN+U+rVV10 (U = 2.7 eV on Mo)", "before_relaxation": {"source": "a calculated one from the Open Quantum Materials Database", "space_group": "C2/m", "cell": {"a": 12.942, "b": 6.841, "c": 8.902, "beta": 130.73}, "sites": [["Mo", "4g", 0, 0.2171, 0], ["Br", "4i", 0.207, 0, 0.1759], ["Br", "8j", 0.0232, 0.2421, 0.2971], ["Cl", "4i", 0.3361, 0, 0.861]]}}, "notes_on_the_results": {"notes": ["Through its 4 Br and 2 Cl, Mo shares edges with 2 Mo.", "The strongest bonds, judged by their lengths, form chains, and the shortest contact between those is Br–Br at 3.35 Å.", "Occupations of the d shells' natural orbitals, out of 1 for each spin, with U = 2.7 eV on Mo: Mo, majority 0.99, 0.92, 0.84, 0.46, 0.38 and minority 0.35, 0.31, 0.14, 0.13, 0.08.", "The electrons with a U may settle in several states, and this is the lowest that a search found in this cell.", "A U works against bonds between atoms of Mo or W, and favours moments in their place. In our tests the U stretched the Mo–Mo pairs of four halides 0.6 to 0.7 Å beyond their measured lengths, which r²SCAN alone missed by 0.2 to 0.3. It stretched two other crystals' by 0.2, and left several as they were. In this crystal, atoms of Mo or W have moments, and their polyhedra share edges or faces. Not all such neighbours really bond. But if these do, their moments, their couplings and the gap may be false, and a form with shorter bonds may be more stable.", "The crystal comes out as a metal with its U, which suits insulators: a U favours moments, and an order of charges or orbitals that would open a gap can be missed."]}, "run_times": {"relaxation_and_ground_state": ["The learned potential PET-MAD, first guess at the structure, which DFT may not use (10 atoms): 12 s on 4 vCPUs (AMD EPYC).", "r²SCAN+U+rVV10 single point, 19 runs (10 atoms): from 17 s (45 k-points, spin-polarised) to 69 s (32 k-points, spin-polarised) on 4 vCPUs (Intel Xeon), summing to 12 min.", "r²SCAN+U+rVV10 single point, 21 runs (spin-polarised, light settings): from 5 s (10 atoms, 96 k-points) to 51 s (20 atoms, 64 k-points) on 16 vCPUs, summing to 5.6 min.", "r²SCAN+U+rVV10 search for the lowest filling of the orbitals, 3 runs (10 atoms, spin-polarised, light settings): from 33 s (12 k-points) to 6.4 min (16 k-points) on 4 vCPUs (Intel Xeon), summing to 13 min.", "r²SCAN+U+rVV10 relaxation, 8 runs (spin-polarised): from 23 s (10 atoms, 384 k-points, 2 steps) to 2.3 min (40 atoms, 40 k-points, 10 steps) on 16 vCPUs (Intel Xeon), summing to 10 min.", "r²SCAN+U+rVV10 single point with band energies, 2 runs (10 atoms, 384 k-points, spin-polarised): 38 s (bands at 227 k-points) and 47 s (bands at 10 k-points) on 16 vCPUs (Intel Xeon).", "Together these used 6.2 vCPU-hours."]}}